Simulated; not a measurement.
{"formula": "Mo3Ga", "space_group": "Pm-3n", "property": "relaxed structure and ground state", "method": {"name": "PBEsol", "program": "VASP 6.6.1", "in_general": "The crystal is relaxed with density functional theory in VASP, a plane-wave PAW code, using PBEsol, a GGA functional, with spin. DFT starts from a learned potential's guess (PET-MAD or PET-OMat) where that lies near the starting structure, and from the starting structure too where the guess goes far. A few collinear magnetic orders are tried wherever a moment survives, and the relaxation keeps the starting symmetry unless such an order lowers it. All this is at 0 K, for perfectly ordered crystals, without zero-point energy, spin–orbit coupling, a Hubbard U or long-range dispersion forces. VASP gives the energies, forces and stresses, and our own optimiser moves the atoms and the cell, with the stress corrected for the finite cutoff."}, "structure": {"cell": {"a": 4.914}, "sites": [["Mo", "6c", 0.25, 0, 0.5], ["Ga", "2a", 0, 0, 0]], "relaxed_in": "PBEsol", "starting_structure": "a measured one from the Crystallography Open Database", "before_relaxation": {"space_group": "Pm-3n", "cell": {"a": 4.945}, "sites": [["Mo", "6c", 0.25, 0, 0.5], ["Ga", "2a", 0, 0, 0]]}}, "values": {"volume_Å3_per_atom": 14.83, "density_g_per_cm3": 10.01, "formation_energy_eV_per_atom": -0.192, "band_gap_eV": 0.0, "magnetic_order": "none"}, "measured": ["Measured at 300 K: a = 4.945 Å (Routledge et al., Chemistry of Materials, 2021; COD 4003990). The relaxed volume is 1.9% smaller."], "notes_on_the_results": {"notes": ["Relaxed Mo₃Ga: space group Pm-3n, 8 atoms in the primitive cell, 14.83 Å³ per atom, 10.01 g/cm³", "Neighbours: Mo has 10 Mo (2 at 2.46 and 8 at 3.01 Å) and 4 Ga at 2.75 Å. Ga has 12 Mo at 2.75 Å [icosahedron].", "Formation energy: −0.192 eV per atom, from bcc Mo (space group Im-3m) and α-Ga (space group Cmce).", "Magnetism: no moments. No lower state came from starting with parallel spins.", "Band gap (PBEsol): none, so it is a metal. The density of states at the Fermi level, averaged over about 0.1 eV, is 0.45 per eV per atom."]}, "run_times": {"this_calculation": ["VASP, PBEsol single point, 4 runs (8 atoms): from 25 s (256 k-points, light settings) to 42 s (256 k-points, spin-polarised, light settings) on 16 vCPUs (AMD EPYC), summing to 2.4 min.", "The learned potential PET-OMat, finite-difference Hessian to precondition DFT's relaxation (8 atoms): 8 s on 4 vCPUs (Intel Xeon).", "VASP, PBEsol relaxation (8 atoms, 256 k-points, 3 steps): 59 s on 16 vCPUs (AMD EPYC).", "VASP, PBEsol single point with band energies (8 atoms, 500 k-points, bands at 72 k-points): 52 s on 16 vCPUs (AMD EPYC).", "Together these used 69 vCPU-minutes."]}}